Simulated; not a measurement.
{"formula": "Nb2O5", "space_group": "P2_12_12_1", "property": "phonon spectrum", "method": {"name": "harmonic phonons by finite displacements in r²SCAN", "program": "The DFT code for the forces and phonopy 4.13 for the dynamical matrices, with our own scripts for the force constants, their interpolation and the sums", "known_error": "In our tests of r²SCAN on insulators without moments, the highest optical frequency at Γ, without any longitudinal shift, was typically 1.3% from the measured one (91 crystals) and the entropy at 298 K 1.2% (62), with nine in ten within about 6 and 4%, but one soft polar mode was 30% too low. Those tests had phonopy's usual interpolation, and not this one, which hasn't been tested against measurement. It's least sure for the softest sound waves, which it can make too stiff or too soft, and so for the displacements, above all in layers, chains or molecules."}, "notes": ["The force constants are from frozen waves at 8 distinct wavevectors, on a superlattice that is at least 10 Å across.", "The LO–TO splitting is from Born charges and ε∞ found by perturbation theory with r²SCAN.", "The optical frequencies at Γ are without the shift of the longitudinal modes.", "The sums over the modes are given whether or not the crystal survives to each temperature, and leave out anharmonicity and thermal expansion.", "An instability between the calculated wavevectors could be missed, as could a weak one to a uniform strain.", "The Debye temperature is that of a Debye spectrum with the same mean frequency, and can lie far from the usual one, which rests on the sound waves.", "Wavevectors q are in the reciprocal axes of the conventional cell.", "The remaining notes are on the crystal's structure and ground state.", "In a wide-gap oxide of Ti, V, Nb, Ta, Mo or W, the gap in r²SCAN is typically 0 to 15% below the measured edge of absorption, by our tests."], "caution": "The crystal's structure or ground state is in some doubt; see the notes after the results.", "structure": {"cell": {"a": 5.068, "b": 7.406, "c": 10.91}, "sites": [["Nb", "4a", 0.0796, 0.052, 0.2429], ["Nb", "4a", 0.1646, 0.5891, 0.9549], ["O", "4a", 0.0141, -0.0144, 0.4144], ["O", "4a", 0.0583, 0.3087, 0.5464], ["O", "4a", 0.1034, 0.0108, 0.6849], ["O", "4a", 0.1373, 0.6142, 0.3907], ["O", "4a", 0.1161, 0.3027, 0.2927]], "relaxed_in": "r²SCAN", "starting_structure": "a calculated one from the Materials Project"}, "values": {"has_imaginary_modes": false, "highest_frequency_cm-1": 968, "optical_frequencies_at_gamma_cm-1": [49, 73, 90, 94, 103, 103, 104, 105, 129, 137, 142, 146, 165, 170, 173, 180, 180, 184, 185, 194, 205, 210, 220, 221, 226, 229, 233, 238, 252, 255, 274, 275, 286, 287, 293, 296, 298, 304, 307, 336, 338, 363, 364, 371, 375, 378, 391, 391, 415, 434, 440, 452, 458, 468, 472, 474, 476, 492, 492, 543, 547, 552, 570, 591, 595, 602, 623, 625, 635, 648, 686, 692, 716, 731, 826, 865, 905, 913, 914, 926, 932], "highest_longitudinal_frequency_at_gamma_cm-1": 968, "frequencies_at_zone_boundary_cm-1": {"q = (0, 1/2, 1/2)": [45, 45, 61, 61, 92, 92, 92, 92, 112, 112, 126, 126, 152, 152, 157, 157, 173, 173, 182, 182, 194, 194, 207, 207, 215, 215, 225, 225, 248, 248, 256, 256, 256, 256, 268, 268, 283, 283, 294, 294, 317, 317, 328, 328, 362, 362, 363, 363, 389, 389, 397, 397, 436, 436, 458, 458, 479, 479, 480, 480, 532, 532, 548, 548, 560, 560, 588, 588, 622, 622, 650, 650, 680, 680, 710, 710, 842, 842, 880, 880, 909, 909, 934, 934], "q = (0, 0, 1/2)": [47, 47, 49, 49, 77, 77, 83, 83, 103, 103, 112, 112, 148, 148, 153, 153, 169, 169, 182, 182, 193, 193, 196, 196, 210, 210, 223, 223, 229, 229, 255, 255, 278, 278, 279, 279, 293, 293, 297, 297, 305, 305, 347, 347, 362, 362, 384, 384, 385, 385, 413, 413, 438, 438, 459, 459, 469, 469, 485, 485, 490, 490, 548, 548, 567, 567, 603, 603, 609, 609, 646, 646, 687, 687, 698, 698, 848, 848, 908, 908, 912, 912, 931, 931], "q = (0, 1/2, 0)": [49, 49, 66, 66, 80, 80, 90, 90, 114, 114, 136, 136, 139, 139, 159, 159, 174, 174, 187, 187, 201, 201, 211, 211, 215, 215, 224, 224, 240, 240, 247, 247, 260, 260, 274, 274, 286, 286, 293, 293, 318, 318, 329, 329, 361, 361, 373, 373, 388, 388, 396, 396, 435, 435, 458, 458, 475, 475, 481, 481, 532, 532, 554, 554, 567, 567, 592, 592, 626, 626, 639, 639, 685, 685, 723, 723, 815, 815, 882, 882, 912, 912, 933, 933], "q = (1/2, 0, 1/2)": [70, 70, 70, 70, 88, 88, 105, 105, 119, 119, 145, 145, 149, 149, 154, 154, 157, 157, 169, 169, 174, 174, 198, 198, 209, 209, 218, 218, 230, 230, 260, 260, 264, 264, 285, 285, 294, 294, 296, 296, 312, 312, 322, 322, 353, 353, 368, 368, 378, 378, 385, 385, 453, 453, 453, 453, 472, 472, 482, 482, 492, 492, 539, 539, 574, 574, 593, 593, 618, 618, 640, 640, 672, 672, 706, 706, 843, 843, 861, 861, 932, 932, 950, 950], "q = (1/2, 0, 0)": [70, 70, 80, 80, 101, 101, 105, 105, 116, 116, 128, 128, 135, 135, 156, 156, 164, 164, 175, 175, 182, 182, 195, 195, 204, 204, 216, 216, 239, 239, 246, 246, 280, 280, 284, 284, 290, 290, 295, 295, 307, 307, 327, 327, 351, 351, 369, 369, 377, 377, 386, 386, 449, 449, 453, 453, 468, 468, 489, 489, 494, 494, 537, 537, 566, 566, 602, 602, 617, 617, 641, 641, 656, 656, 725, 725, 829, 829, 869, 869, 930, 930, 953, 953], "q = (1/2, 1/2, 1/2)": [71, 71, 71, 71, 108, 108, 108, 108, 135, 135, 135, 135, 144, 144, 144, 144, 174, 174, 174, 174, 192, 192, 192, 192, 225, 225, 225, 225, 243, 243, 243, 243, 265, 265, 265, 265, 290, 290, 290, 290, 323, 323, 323, 323, 362, 362, 362, 362, 384, 384, 384, 384, 450, 450, 450, 450, 478, 478, 478, 478, 524, 524, 524, 524, 575, 575, 575, 575, 632, 632, 632, 632, 692, 692, 692, 692, 852, 852, 852, 852, 939, 939, 939, 939], "q = (1/2, 1/2, 0)": [79, 79, 79, 79, 107, 107, 109, 109, 116, 116, 126, 126, 150, 150, 153, 153, 169, 169, 180, 180, 182, 182, 199, 199, 227, 227, 229, 229, 236, 236, 240, 240, 262, 262, 272, 272, 284, 284, 302, 302, 324, 324, 327, 327, 357, 357, 358, 358, 374, 374, 394, 394, 446, 446, 452, 452, 475, 475, 481, 481, 514, 514, 534, 534, 573, 573, 576, 576, 625, 625, 637, 637, 670, 670, 723, 723, 830, 830, 867, 867, 938, 938, 940, 940]}, "dispersion_cm-1": {"(ζ, 0, 0)": {"ζ = 0": [0, 0, 0, 49, 73, 90, 94, 103, 103, 104, 105, 129, 137, 142, 165, 170, 170, 173, 180, 180, 185, 185, 194, 210, 212, 220, 221, 226, 233, 237, 252, 255, 274, 275, 280, 287, 290, 293, 296, 301, 304, 307, 338, 344, 363, 371, 374, 375, 378, 391, 391, 419, 434, 441, 452, 458, 468, 472, 474, 476, 492, 493, 547, 552, 570, 591, 594, 602, 623, 625, 635, 648, 653, 692, 716, 731, 813, 826, 873, 905, 913, 926, 932, 968], "ζ = 1/4*": [41, 55, 55, 75, 87, 94, 97, 104, 112, 115, 131, 132, 135, 145, 153, 159, 166, 169, 172, 173, 181, 187, 196, 202, 212, 214, 215, 223, 231, 251, 255, 256, 259, 269, 282, 284, 288, 296, 300, 302, 308, 310, 335, 340, 357, 363, 370, 371, 375, 381, 385, 400, 440, 446, 452, 457, 470, 471, 482, 482, 496, 500, 546, 547, 565, 567, 605, 606, 615, 623, 636, 645, 654, 670, 723, 727, 814, 828, 869, 886, 918, 930, 949, 962], "ζ = 1/2": [70, 70, 80, 80, 101, 101, 105, 105, 116, 116, 128, 128, 135, 135, 156, 156, 164, 164, 175, 175, 182, 182, 195, 195, 204, 204, 216, 216, 239, 239, 246, 246, 280, 280, 284, 284, 290, 290, 295, 295, 307, 307, 327, 327, 351, 351, 369, 369, 377, 377, 386, 386, 449, 449, 453, 453, 468, 468, 489, 489, 494, 494, 537, 537, 566, 566, 602, 602, 617, 617, 641, 641, 656, 656, 725, 725, 829, 829, 869, 869, 930, 930, 953, 953]}, "(0, ζ, 0)": {"ζ = 0": [0, 0, 0, 49, 73, 90, 94, 103, 103, 104, 105, 129, 137, 146, 159, 165, 170, 173, 180, 180, 184, 194, 205, 210, 220, 221, 224, 229, 233, 233, 238, 252, 255, 274, 277, 286, 287, 293, 298, 302, 304, 307, 336, 338, 363, 364, 371, 378, 382, 391, 393, 415, 434, 440, 452, 465, 468, 474, 476, 491, 492, 543, 547, 552, 570, 591, 595, 602, 618, 623, 625, 648, 674, 686, 716, 731, 803, 826, 865, 905, 914, 917, 928, 932], "ζ = 1/4*": [26, 37, 55, 66, 74, 79, 94, 95, 108, 113, 114, 128, 136, 149, 161, 166, 168, 175, 177, 190, 191, 201, 202, 207, 222, 223, 228, 228, 230, 236, 241, 254, 257, 266, 272, 280, 282, 294, 295, 303, 305, 315, 328, 340, 358, 365, 372, 377, 382, 392, 392, 408, 435, 436, 455, 462, 471, 476, 476, 487, 507, 544, 550, 551, 570, 577, 586, 607, 622, 623, 631, 645, 679, 686, 717, 729, 807, 821, 871, 896, 913, 915, 931, 934], "ζ = 1/2": [49, 49, 66, 66, 80, 80, 90, 90, 114, 114, 136, 136, 139, 139, 159, 159, 174, 174, 187, 187, 201, 201, 211, 211, 215, 215, 224, 224, 240, 240, 247, 247, 260, 260, 274, 274, 286, 286, 293, 293, 318, 318, 329, 329, 361, 361, 373, 373, 388, 388, 396, 396, 435, 435, 458, 458, 475, 475, 481, 481, 532, 532, 554, 554, 567, 567, 592, 592, 626, 626, 639, 639, 685, 685, 723, 723, 815, 815, 882, 882, 912, 912, 933, 933]}, "(0, 0, ζ)": {"ζ = 0": [0, 0, 0, 49, 73, 90, 94, 103, 104, 104, 105, 129, 137, 142, 146, 165, 171, 173, 180, 184, 185, 186, 194, 205, 210, 220, 221, 226, 229, 237, 239, 252, 273, 275, 286, 286, 287, 293, 296, 298, 304, 307, 336, 358, 363, 364, 375, 378, 390, 391, 415, 417, 434, 440, 458, 462, 472, 474, 475, 476, 492, 493, 543, 547, 570, 581, 591, 595, 612, 623, 635, 648, 686, 688, 692, 716, 821, 865, 905, 910, 913, 914, 926, 934], "ζ = 1/4*": [25, 26, 39, 54, 70, 86, 88, 96, 98, 105, 106, 128, 139, 144, 149, 161, 169, 173, 179, 185, 186, 190, 195, 202, 209, 216, 221, 224, 228, 235, 247, 255, 274, 276, 282, 284, 289, 295, 295, 299, 303, 307, 339, 354, 362, 363, 379, 380, 388, 389, 414, 415, 436, 439, 458, 461, 470, 471, 480, 481, 491, 492, 545, 548, 567, 574, 598, 598, 609, 618, 640, 648, 686, 688, 693, 709, 830, 861, 906, 911, 912, 912, 928, 933], "ζ = 1/2": [47, 47, 49, 49, 77, 77, 83, 83, 103, 103, 112, 112, 148, 148, 153, 153, 169, 169, 182, 182, 193, 193, 196, 196, 210, 210, 223, 223, 229, 229, 255, 255, 278, 278, 279, 279, 293, 293, 297, 297, 305, 305, 347, 347, 362, 362, 384, 384, 385, 385, 413, 413, 438, 438, 459, 459, 469, 469, 485, 485, 490, 490, 548, 548, 567, 567, 603, 603, 609, 609, 646, 646, 687, 687, 698, 698, 848, 848, 908, 908, 912, 912, 931, 931]}}, "density_of_states": {"bin_width_cm-1": 50, "percent_of_modes": [1, 7, 9, 11, 9, 11, 5, 9, 3, 8, 4, 5, 5, 2, 2, 0, 2, 2, 4, 0]}, "mean_frequency_cm-1": 383, "mean_frequency_by_element_cm-1": {"Nb": 252, "O": 436}, "debye_temperature_of_the_mean_frequency_K": 735, "widest_gap_cm-1": 72, "branch_groups": [{"branches": 52, "range_cm-1": [0, 419], "kinetic_energy_percent": {"O": 63, "Nb": 37}}, {"branches": 24, "range_cm-1": [434, 731], "kinetic_energy_percent": {"O": 83, "Nb": 17}}, {"branches": 8, "range_cm-1": [803, 968], "kinetic_energy_percent": {"O": 93}}], "zero_point_energy_meV_per_atom": 71.3, "vibrational_free_energy_meV_per_atom": {"50 K": 71, "100 K": 70, "200 K": 60, "298 K": 44, "600 K": -41, "1000 K": -207}, "vibrational_entropy_J_per_K_mol_atoms": {"50 K": 1.3, "100 K": 4.8, "200 K": 12.5, "298 K": 19.2, "600 K": 33.8, "1000 K": 45.8}, "isochoric_heat_capacity_J_per_K_mol_atoms": {"50 K": 2.9, "100 K": 7.7, "200 K": 14.6, "298 K": 18.5, "600 K": 22.8, "1000 K": 24.1}, "isochoric_specific_heat_at_298_K_J_per_g_K": 0.486, "mean_on_site_force_constant_N_per_m": {"Nb": 547, "O": 232}, "rms_displacement_along_one_axis_at_298_K_Å": {"Nb": 0.074, "O": 0.099}, "rms_displacement_along_one_axis_at_0_K_Å": {"Nb": 0.035, "O": 0.06}, "rms_displacement_by_axis_at_298_K_Å": {"Nb": {"a": 0.076, "b": 0.075, "c": 0.071}, "O": {"a": 0.106, "b": 0.092, "c": 0.098}}}, "measured": ["Measured on Nb2O5 (phase not stated): heat capacity 132.1 J/(mol K) (298 K).", "Measured on Nb2O5 (high-temperature form, P2/m): heat capacity 31.57 cal/(mol K) (298 K).", "Measured on Nb2O5 (phase not stated): heat capacity 133.5 J/(mol K).", "Measured on Nb2O5 (H, P2/m): highest zone-centre phonon 995 cm⁻¹ (298 K).", "Measured on Nb2O5 (high-temperature form, P2/m): standard entropy 32.8 cal/(mol K) (298 K).", "Measured on Nb2O5 (phase not stated): standard entropy 137.33 J/(mol K) (298 K).", "Measured on Nb2O5 (phase not stated): standard entropy 136 J/(mol K) (298 K)."], "ground_state": {"method": "r²SCAN", "program": "dft", "energy_above_hull_meV_per_atom": 66, "magnetic_order": "none"}, "notes_on_the_results": {"notes": ["For the interpolation, each force constant, apart from the dipoles' part, which is summed by Ewald's method, is shared among its pair's periodic images, with weights that fall as the seventh power of their distance, and the shares are then adjusted to meet Born and Huang's conditions of rotational invariance and zero stress. That leaves the modes at the superlattice's own wavevectors as they were calculated.", "The zone's boundary is listed only where a wave doubles the cell. The softest mode there has 67% of its kinetic energy on Nb and 33% on O, and moves the atoms mostly along a. O moves furthest.", "The dispersion's lines are in the reciprocal axes of the conventional cell, and run from Γ up to the wave that doubles the primitive cell. A point with * is interpolated, which is least sure for the lowest branches, and can make a real mode imaginary, or an imaginary one real. At ζ = 0 the longitudinal modes have their shift for that direction.", "The remaining notes are on the crystal's structure and ground state.", "The crystal's relaxation moved far from the starting structure.", "The crystal lies 66 meV per atom above another structure of this formula, a measured one (COD 1528678) in space group C2/c."]}, "run_times": {"this_property": ["r²SCAN single point (28 atoms, 32 k-points): 24 s on 4 vCPUs (AMD EPYC).", "r²SCAN single point, 189 runs: from 8 s (28 atoms, 32 k-points) to 25 s (56 atoms, 16 k-points) on 16 vCPUs, summing to 57 min.", "r²SCAN DFPT permittivity and Born charges with their ground state (28 atoms, 45 k-points, further k-points of its own for the field's response): 34 s on 16 vCPUs (AMD EPYC).", "phonopy, phonon spectrum and thermal properties from given force constants (28 atoms): 10 s on 4 vCPUs (AMD EPYC).", "phonopy, phonon spectrum and thermal properties from given force constants (28 atoms): 36 s on 1 vCPU (Intel Xeon).", "phonopy, phonon density of states from given force constants (28 atoms): 7 s on 1 vCPU (Intel Xeon).", "phonopy, phonon dispersion from given force constants (28 atoms): 1 s on 1 vCPU (Intel Xeon).", "Together these used 15 vCPU-hours."]}}